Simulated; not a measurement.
{"material": "amorphous Zn₆₅In₂₅Al₁₀ oxide", "nominal_atomic_percent": {"Al": 4.6, "In": 11.49, "O": 54.02, "Zn": 29.89}, "how_its_cells_were_made": "The learned potential PET-MAD-S 1.6 cooled 6 melts of about 100 atoms (starting temperature 2700 to 3400 K) at 60 to 75 K/ps, with its pressure corrected to DFT's, to 45% of their starting temperature, and then to 300 K in a few ps. VASP, in r²SCAN+rVV10 without spin, then relaxed each glass's atoms and volume at 0 K. Springs kept the hot anions from pairing. So fast a quench leaves more disorder than a real glass has, and the composition may really crystallise or unmix.", "cell": "Number 4 of 6. One cell's values scatter about the glass's.", "atoms_in_the_cell": {"Al": 4, "In": 12, "O": 54, "Zn": 30}, "structure": {"method": "A learned potential's quench, last relaxed in r²SCAN+rVV10 by our DFT code.", "cubic_cell_side_angstrom": 10.751, "positions_angstrom": {"Al": [[6.36, 5.73, 7.04], [8.11, 2.92, 7.49], [6.21, 0.36, 2.08], [9.91, 3.86, 4.99]], "In": [[7.16, 3.21, 0.58], [5.36, 9.61, 9.75], [0.51, 9.59, 5.95], [1.25, 4.78, 3.13], [7.98, 0.72, 9.7], [9.37, 8.26, 9.19], [3.28, 6.73, 5.79], [9.55, 7.04, 3.16], [2.0, 4.39, 9.11], [7.1, 1.86, 4.45], [4.03, 5.05, 1.08], [9.93, 5.23, 0.52]], "O": [[5.73, 9.37, 2.45], [8.9, 2.0, 0.46], [8.74, 3.07, 3.91], [0.73, 8.26, 9.63], [2.89, 3.83, 2.21], [4.53, 6.45, 2.56], [4.61, 10.51, 6.39], [6.84, 10.27, 8.3], [6.77, 10.47, 0.4], [0.69, 3.04, 4.55], [7.07, 4.19, 6.82], [10.21, 5.4, 4.22], [2.61, 8.9, 1.39], [2.78, 6.15, 10.51], [1.93, 10.55, 4.46], [5.98, 3.57, 3.9], [5.68, 1.95, 1.37], [0.22, 3.6, 1.64], [1.98, 8.24, 6.51], [7.18, 7.27, 7.1], [2.61, 5.92, 7.79], [0.16, 0.68, 2.32], [7.89, 0.6, 2.83], [7.36, 1.56, 6.49], [9.32, 1.67, 8.36], [5.38, 0.78, 3.76], [3.1, 1.19, 1.9], [8.61, 6.71, 10.24], [7.62, 6.58, 4.02], [8.82, 8.72, 2.05], [9.91, 8.54, 4.61], [4.58, 2.64, 7.52], [3.57, 3.41, 10.11], [1.25, 1.49, 10.18], [10.11, 0.58, 5.7], [9.56, 8.99, 7.29], [7.09, 2.72, 9.16], [5.07, 5.59, 5.83], [8.26, 4.69, 1.61], [7.34, 9.59, 5.33], [10.75, 4.41, 9.59], [9.59, 3.5, 6.64], [3.59, 2.58, 4.93], [0.36, 6.49, 1.77], [9.61, 10.11, 10.19], [4.78, 8.07, 5.14], [1.54, 10.75, 7.71], [5.73, 7.84, 0.09], [5.85, 4.73, 0.22], [1.68, 2.94, 7.54], [5.58, 5.67, 8.62], [4.37, 8.44, 8.29], [4.14, 0.5, 9.43], [2.24, 5.31, 4.85]], "Zn": [[10.36, 2.5, 9.88], [6.74, 6.25, 10.16], [5.08, 3.6, 5.8], [5.28, 3.71, 9.0], [8.41, 10.62, 6.74], [1.57, 7.53, 0.58], [7.12, 8.55, 1.25], [7.51, 4.7, 3.43], [8.43, 7.88, 5.81], [4.26, 2.59, 3.05], [1.52, 7.42, 8.19], [2.13, 10.37, 2.47], [2.89, 1.63, 8.36], [9.65, 10.38, 1.35], [5.66, 6.6, 4.09], [0.05, 1.93, 7.05], [4.03, 6.71, 9.08], [5.84, 8.73, 6.83], [4.02, 1.63, 0.24], [9.57, 2.36, 2.28], [2.2, 3.61, 5.78], [5.54, 9.67, 4.42], [4.31, 8.17, 1.8], [8.58, 9.82, 3.81], [5.65, 1.03, 7.48], [3.58, 0.69, 5.03], [3.15, 9.7, 7.4], [0.75, 10.49, 9.49], [0.53, 1.18, 4.19], [1.59, 2.25, 1.27]]}}, "density": {"method": "The volume that VASP's r²SCAN+rVV10 gave after the learned potential's quench.", "known_error": "It was 4% from the measured density (root mean square) in 45 oxide glasses and dense films.", "g_per_cm3": 5.76}, "thermal_conductivity": {"method": "Calculated by the harmonic theory of Allen and Feldman, in r²SCAN+rVV10 without spin, by our plane-wave PAW DFT code. That relaxed the cell's atoms again at its volume, to 0.003 eV/Å, and found its force constants by perturbation theory, at 500 eV and Γ. They were interpolated to 4×4×4 wavevectors, with the long-ranged forces of the Born charges. A mode's diffusivity sums its couplings to the others by the heat flux, and we gave that sum's delta function a Gaussian's standard deviation of 0.96 meV, which is four spacings of the lower half of the modes. The modes have Bose–Einstein statistics, and the structure is frozen at every temperature. Anharmonicity, the long free paths of sound waves, any electrons' heat and a film's interfaces are left out.", "known_error": "It usually reads low, and it failed its check on films. For about 55 bulk oxide glasses at room temperature, it gave a median 0.8 of the measured value, and 0.65 to 1.1 for eight in ten. About a quarter of those were measured as diffusivities, which we multiplied by our own heat capacities. For 19 oxide and nitride films the median was 0.8 too, but that range was 0.5 to 1.6, and it predicted the changes between one laboratory's films no better than assuming none. In–Zn and In–Ga–Zn oxides read 0.45 to 0.75, and no oxide of Hf or Zr could be checked. Other temperatures are nearly unchecked, and the cold values can be much lower still, as Si₃N₄'s was at 100 K.", "at_300_k_w_per_m_k": 0.788, "along_x_y_and_z_at_300_k_w_per_m_k": [0.779, 0.786, 0.799], "by_temperature_w_per_m_k": {"100 K": 0.471, "150 K": 0.602, "200 K": 0.689, "250 K": 0.748, "300 K": 0.788, "400 K": 0.836, "500 K": 0.861, "600 K": 0.876}}, "dielectric_response": {"method": "Perturbation theory in r²SCAN+rVV10 by our DFT code, on a shifted 2×2×2 mesh, with the ions' part from the harmonic modes at Γ. One soft mode can dominate that part in a cell.", "known_error": "These weren't themselves checked against measurements. In 356 oxide cells both constants were a median 2% above those of a method in VASP, whose static constant erred by about 25% against measured oxides. That one was 1.6 to 1.8 times too high for five of nine films with much La or Zr, and only 0.4 to 0.6 of the four highest measured constants, those of Nb₂O₅, SrTa₂O₆, LaLuO₃ and a bismuth borate.", "electronic_dielectric_constant": 4.24, "static_dielectric_constant": 16.9, "mean_born_charges_e": {"Al": 2.73, "In": 3.15, "O": -2.08, "Zn": 2.12}}, "run_times": ["r²SCAN+rVV10 relaxation, perturbation theory with a field and Allen–Feldman sums in our DFT code (100 atoms): 713 s on 16 vCPUs (AMD EPYC)."]}